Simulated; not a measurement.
{"formula": "Gd3Pt5", "space_group": "P-62m", "property": "relaxed structure and formation energy", "method": {"name": "r²SCAN", "program": "our DFT code", "known_error": "On alloys and other crystals with few anions or none in our tests, it missed measured formation enthalpies by 0.05 eV per atom and volumes by 1.5% on average. Its competing phases and elements may have used any of our builds. Put on one zero, their energies agreed within 0.13 meV per atom in nine of ten, but about one magnetic run in fifty ended in another state."}, "notes": ["A learned potential took the relaxation's first steps, and DFT finished it. No distortion of lower symmetry was looked for, except any that an order of spins or orbitals brings, so the crystal may be unstable against one.", "The values with spin–orbit coupling rest on a further run, with no atom moved and the spins started along c. All the others leave it out. In our tests on six compounds, our DFT code and VASP differed by 0.01 eV per atom on average in the coupling's effect on the formation energy.", "The hull is built from a list of measured and predicted phases of these elements, in the same method. Most of those were relaxed by a learned potential and then loosely by DFT, which in a few left the potential's cell as it was.", "In our tests the cohesive energies of 22 transition metals missed by 0.4 eV per atom on average, and a compound carries its elements' errors in proportion.", "The states at the Fermi level are averaged over about 0.1 eV.", "A label such as Pt1 counts that element's sites, in the structure's order.", "The formation energy is relative to ferromagnetic hcp Gd and fcc Pt.", "Our list of phases has no other structure of this formula, so none was compared.", "r²SCAN can choose the wrong magnetic order in a metal."], "caution": "Some of these results are doubtful; see the notes after them.", "values": {"formation_energy_eV_per_atom": -1.207, "energy_above_hull_meV_per_atom": 0, "cohesive_energy_eV_per_atom": 6.27, "band_gap_eV": 0.0, "states_at_fermi_level_per_eV_per_atom": 0.37, "unenhanced_sommerfeld_coefficient_mJ_per_K2_per_mol_of_atoms": 0.86, "density_g_per_cm3": 14.58, "volume_Å3_per_atom": 20.6, "magnetic_order": "antiferromagnetic", "kind_of_order_is_decided_in_this_method": false, "net_moment_μB_per_formula_unit": 0.0, "formation_energy_with_spin_orbit_eV_per_atom": -1.168, "band_gap_with_spin_orbit_eV": 0.0, "states_at_fermi_level_with_spin_orbit_per_eV_per_atom": 0.39, "dimensions_of_bonding": 3, "is_polar": false, "nearest_neighbours_Å": {"Pt–Pt": 2.74, "Gd–Pt": 2.95}, "neighbours": {"Gd": "10 Pt (4 at 2.95, 4 at 2.96 and 2 at 3.45 Å)", "Pt1": "3 Pt at 2.79 Å and 6 Gd at 2.95 Å", "Pt2": "4 Pt (2 at 2.74 and 2 at 2.79 Å) and 6 Gd (4 at 2.96 and 2 at 3.45 Å)"}, "shortest_distances_of_other_pairs_Å": {"Gd–Gd": 3.86}, "lowest_mixture_of_other_formulas": [{"formula": "GdPt2", "space_group": "Cmcm", "share_of_atoms": 0.562, "formation_energy_eV_per_atom": -1.161, "structure_is_from": "our own calculations"}, {"formula": "Gd3Pt4", "space_group": "R-3", "share_of_atoms": 0.438, "formation_energy_eV_per_atom": -1.231, "structure_is_by_analogy": true}], "energy_above_that_mixture_meV_per_atom": -15}, "structure": {"cell": {"a": 7.002, "c": 3.882}, "sites": [["Gd", "3f", 0.3661, 0, 0], ["Pt", "2d", "1/3", "2/3", 0.5], ["Pt", "3g", 0.7738, 0, 0.5]], "relaxed_in": "r²SCAN", "before_relaxation": {"source": "a calculated one, made by putting other elements into a structure from the Materials Project or the Crystallography Open Database and relaxing it with the learned potential PET-OMat", "space_group": "P-62m", "cell": {"a": 7.017, "c": 3.936}, "sites": [["Gd", "3f", 0.364, 0, 0], ["Pt", "2d", "1/3", "2/3", 0.5], ["Pt", "3g", 0.7703, 0, 0.5]]}}, "notes_on_the_results": {"notes": ["The relaxed crystal is itself among the listed phases, one built by analogy with a form of Ce₃Pd₅.", "The magnetic order is undecided, since the lowest states are too close to rank with confidence."]}, "run_times": {"relaxation_and_ground_state": ["The learned potential PET-OMat, first guess at the structure, which DFT may not use (8 atoms): 12 s on 4 vCPUs (Intel Xeon).", "Our DFT code, r²SCAN single point, 5 runs (8 atoms, spin-polarised): from 17 s (96 k-points) to 77 s (686 k-points) on 4 vCPUs (Intel Xeon), summing to 3.6 min.", "Our DFT code, r²SCAN single point, 7 runs (16 atoms, spin-polarised): from 16 s to 1.7 min (both of those: 180 k-points, light settings) on 16 vCPUs (Intel Xeon), summing to 6.5 min.", "Our DFT code, r²SCAN relaxation, 4 runs (spin-polarised): from 12 s (8 atoms, 270 k-points, 5 steps) to 2.3 min (16 atoms, 7×7×7 k-mesh, 5 steps) on 16 vCPUs (Intel Xeon), summing to 3.4 min.", "Our DFT code, r²SCAN single point with band energies (16 atoms, 7×7×7 k-mesh, bands at 136 k-points, spin-polarised): 6.7 min on 16 vCPUs (Intel Xeon).", "Our DFT code, r²SCAN single point with density of states (16 atoms, 64 k-points, 512-point k-mesh for the density of states, spin-polarised): 41 s on 16 vCPUs (Intel Xeon).", "Our DFT code, r²SCAN+SOC single point with density of states (16 atoms, 64 k-points, 512-point k-mesh for the density of states): 3.6 min on 16 vCPUs (Intel Xeon).", "Together these used 5.8 vCPU-hours."]}}